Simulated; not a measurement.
{"formula": "V4Cr2Zn3C3", "space_group": "C2/c", "property": "orbital make-up of the electronic states", "method": {"name": "r²SCAN, with Löwdin's projections of the states", "program": "our DFT code", "known_error": "In our tests on 61 crystals, our DFT code and VASP agreed within 0.05 eV on a centre and 1 point on a share nine times in ten, but another choice of orbitals often changes a share by 10 to 60% of itself, and typically moves a centre by 0.1 eV, or by 0.3 for an early metal's d and 0.7 for a metal's p."}, "notes": ["Our DFT code projects the states on free atoms' orbitals, made orthogonal by Löwdin's method, and our own script averages over energy, so counts and shares are approximate.", "A shell's centre is the mean energy of the middle 80% of its filled states, over all its element's atoms, and its marks are the means around their 10% and 90% points. Its count includes its share of the bonds, so a formally empty shell has one too.", "In our tests against measurement (in arXiv:1505.05245 and arXiv:2007.11150), r²SCAN put the d states of Zn and Cd 1.6 to 3.2 eV too high.", "Energies are from the Fermi level, and states are counted down to −17 eV. A shell may have gaps between its marks, so its centre is a mean and needn't be a level. Weight in a distant band can pull a mark far out, and the centre too.", "Densities of states are of both spins, and are converged to about 5%, except beside narrow peaks and in dips. Those at the Fermi level are averaged over about 0.1 eV, so beside a steep edge they take in its tail.", "The rest of the states lies in shells that aren't named, such as most elements' outer s, or in no orbital, as between the atoms. Most metals' empty p shells aren't projected on, so their neighbours' counts and shares take in part of that weight.", "The remaining notes are on the crystal's structure and ground state.", "r²SCAN puts the magnetic metals Cr, Fe and Co too low in energy beside many of their compounds, so one that has been made can seem unstable, most of all where that element is among its competing phases.", "r²SCAN can give a metal moments that are too large, or that the real one lacks, and can choose the wrong order."], "structure": {"cell": {"a": 8.682, "b": 5.001, "c": 13.332, "beta": 102.62}, "sites": [["V", "8f", 0.111, 0.0872, 0.0838], ["V", "8f", 0.2236, 0.0831, 0.4167], ["Cr", "8f", 0.0542, 0.4156, 0.9126], ["Zn", "4e", 0, 0.926, 0.25], ["Zn", "8f", 0.1729, 0.4136, 0.2503], ["C", "4c", 0.25, 0.25, 0], ["C", "8f", 0.0842, 0.2494, 0.5003]], "relaxed_in": "r²SCAN", "starting_structure": "a calculated one from the Open Quantum Materials Database"}, "values": {"filled_shells": {"V 3d": {"electrons_per_atom": 4.0, "centre_eV": -2.48, "lower_mark_eV": -6.5, "upper_mark_eV": -0.5}, "Cr 3d": {"electrons_per_atom": 5.1, "centre_eV": -2.41, "lower_mark_eV": -5.9, "upper_mark_eV": -0.6}, "Zn 3d": {"electrons_per_atom": 9.9, "centre_eV": -7.08, "lower_mark_eV": -7.4, "upper_mark_eV": -6.7}, "C 2p": {"electrons_per_atom": 3.3, "centre_eV": -4.61, "lower_mark_eV": -6.2, "upper_mark_eV": -2.8}}, "states_at_the_fermi_level_per_eV_per_atom": 0.33, "mean_states_per_eV_per_atom_in_ranges_from_the_fermi_level": {"−1.5 to 0 eV": 0.69, "−0.3 to 0 eV": 0.42, "0 to 0.3 eV": 0.4, "0 to 1.5 eV": 0.76}, "shares_at_the_fermi_level_percent": {"V 3d": 57, "Cr 3d": 29, "C 2p": 3, "Zn 3d": 1, "the rest": 9}, "states_at_the_fermi_level_per_eV_per_atom_of_its_element": {"V 3d": 0.57, "Cr 3d": 0.59, "Zn 3d": 0.009, "C 2p": 0.044}}, "ground_state": {"method": "r²SCAN", "program": "our DFT code", "energy_above_hull_meV_per_atom": 132, "magnetic_order": "antiferromagnetic"}, "notes_on_the_results": {"notes": ["Within 1.5 eV of the Fermi level the density of states, per eV and atom and averaged over about 0.1 eV, is highest (1.27) at +1.45 eV. Within 1.5 eV of the Fermi level it is lowest (0.33) at the Fermi level."]}, "run_times": {"this_property": ["Our DFT code, r²SCAN single point with density of states (48 atoms, 105 k-points, 520-point k-mesh for the density of states, spin-polarised): 8.9 min on 16 vCPUs (Intel Xeon)."]}}